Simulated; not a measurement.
{"material": "Al0.67Sc0.33N with La on 8.33% of the cation sites, as a (0001) film at -2% biaxial strain", "series": ["Wurtzites with 4 La on cation sites, in a cell of 48 formula units, as a film at -2% strain: the host changes", "Al0.67Sc0.33N with 4 X on cation sites, in a cell of 48 formula units, as a film at -2% strain: the element X changes", "Al0.67Sc0.33N with 4 La on cation sites, in a cell of 48 formula units, as a film: the strain changes", "Al0.67Sc0.33N with n La on cation sites, in a cell of 48 formula units, as a film at -2% strain: the number n changes"], "method": "Plane-wave PAW DFT in our DFT code, with static nuclei, in a neutral periodic cell of 48 formula units, Al28Sc16La4N48. Structures were searched with the learned potential PET-MAD, which also proposed the steps, and relaxed on r²SCAN+rVV10's forces at the k-point (¼, ¼, ¼). Values in r²SCAN, PBEsol and LDA are each relaxed again in that functional, on its own lattice, and HSE06's are single points on the r²SCAN+rVV10 structures. Energies, gaps and charges are taken on four k-points that include Γ, after a search for lower electronic states, which also tries spin in the main method, and in the others if the gap is narrow. A gap is between the last filled and the first empty level there, a defect's included. The smooth cutoff is centred at 570 eV, or 510 eV in HSE06. The film is a bulk cell with no surfaces, whose plane is held at this strain from the same composition's stress-free wurtzite phase (positive is tensile). Its height is free. The cations are in one fixed quasi-random arrangement. Coordinations are Hoppe's effective ones, with their weighted bond lengths. The layered structure is the wurtzite's own cell, relaxed with each column's mean buckling held at zero, so it needn't be a minimum. Two cells' levels are lined up by the mean electrostatic potential at their N atoms. There is no vibrational, surface or interface energy.", "known_errors": ["The checks against measurements give mean differences, for r²SCAN+rVV10 unless another method is named. Our marks were set beforehand. A value's is in brackets, and changes between compositions or stresses have to be within 50% of their size, with 80% going the right way.", "The lattice constant a, against AlScN and GaScN films: 0.8% off on 13 values (mark 1%); the changes are 31% off; 9 of 9 go the right way. This met our marks.", "The ratio c/a, against AlScN, AlBN, GaScN and ZnMgO films: 0.9% off on 20 values (mark 1.5%); the changes are 33% off; 12 of 12 go the right way. This met our marks.", "The HSE06 gap, against AlScN, AlBN, AlYN and ZnMgO films: 12% off on 13 values (mark 10%); the changes are 39% off; 7 of 8 go the right way. This missed our marks.", "The dopant's share past which rock salt is lower than wurtzite, against where it first appears in films: 33% off on 4 values (mark 25%). This missed our marks. It's 49% against 35 to 40% in AlScN, 37% against 58% in ZnMgO, and 19% against 30% in AlCrN.", "Other dopants weren't checked, nor the effects of vacancies or strain.", "VASP's r²SCAN+rVV10 differs by 1% on 7 energies (of 339 meV per formula unit on average).", "In undoped crystals, on 33 energies (of 350 meV per formula unit on average), the differences from the RPA are 3% for r²SCAN+rVV10, 5% for r²SCAN, 9% for PBEsol, 6% for LDA and 4% for HSE06.", "A doped cell's stress-free phases are searched twice, the second time harder. So a lower form may remain.", "Another quasi-random arrangement of the dopants changed 36 energies between phases by 5% on average, and 27 meV per formula unit at most."], "doubts": ["Some of these results are doubtful; see the notes after them."], "energy_over_the_wurtzite_phase_meV_per_formula_unit": {"layered hexagonal (held flat)": {"r²SCAN+rVV10": 431.0, "r²SCAN": 437.0, "HSE06": 433.3, "methods_agree_on_the_sign": "yes among these, but there is no value in PBEsol and LDA"}}, "lowest_of_these": {"r²SCAN+rVV10": "wurtzite", "r²SCAN": "wurtzite", "PBEsol": "wurtzite", "LDA": "wurtzite", "HSE06": "wurtzite"}, "changes": {"from": "Al0.67Sc0.33N with La on 8.33% of the cation sites, as a (0001) film at 0% biaxial strain", "the layered hexagonal (held flat) phase's energy over the wurtzite phase's, in meV per formula unit": {"r²SCAN+rVV10": 124.9, "r²SCAN": 125.9, "HSE06": 130.9, "methods_agree_on_the_sign": "yes among these, but there is no value in PBEsol and LDA"}, "the wurtzite phase's gap, in eV": {"r²SCAN+rVV10": 0.06, "r²SCAN": 0.06, "PBEsol": 0.07, "LDA": 0.06, "HSE06": 0.06, "methods_agree_on_the_sign": "yes"}, "the wurtzite phase's last filled and first empty levels, in eV": {"HSE06": [-0.03, 0.03]}}, "phases": {"wurtzite": {"search": "PET-MAD relaxed 17 starts, of which 17 kept this phase, and r²SCAN+rVV10 refined 1.", "r²SCAN+rVV10": {"a_A": 3.263, "c_A": 5.209, "c_over_a": 1.597, "mean_u": 0.3868, "least_and_most_buckling_of_a_column_A": [0.27, 0.75], "volume_per_cation_site_A3": 24.01, "by_element": {"Al": {"coordination": 4.0, "bond_A": 1.904, "bader_charge_e": 2.49}, "Sc": {"coordination": 4.0, "bond_A": 2.079, "bader_charge_e": 1.87}, "La": {"coordination": 4.0, "bond_A": 2.323, "bader_charge_e": 1.78}, "N": {"coordination": 3.6, "bond_A": 1.955, "bader_charge_e": -2.22}}, "mean_stress_in_the_plane_GPa": -5.5}, "r²SCAN": {"a_A": 3.267, "c_A": 5.223}, "PBEsol": {"a_A": 3.267, "c_A": 5.194}, "LDA": {"a_A": 3.242, "c_A": 5.143}, "gap_eV": {"r²SCAN+rVV10": 3.04, "r²SCAN": 3.06, "PBEsol": 2.6, "LDA": 2.61, "HSE06": 3.87}}, "layered hexagonal (held flat)": {"r²SCAN+rVV10": {"a_A": 3.263, "c_A": 4.733, "c_over_a": 1.451, "mean_u": 0.5, "least_and_most_buckling_of_a_column_A": [0.0, 0.0], "volume_per_cation_site_A3": 21.82, "by_element": {"Al": {"coordination": 3.4, "bond_A": 1.847, "bader_charge_e": 2.5}, "Sc": {"coordination": 4.0, "bond_A": 2.044, "bader_charge_e": 1.84}, "La": {"coordination": 4.3, "bond_A": 2.301, "bader_charge_e": 1.71}, "N": {"coordination": 3.3, "bond_A": 1.912, "bader_charge_e": -2.21}}, "mean_stress_in_the_plane_GPa": -28.7}, "r²SCAN": {"a_A": 3.267, "c_A": 4.89}, "gap_eV": {"r²SCAN+rVV10": 1.47, "r²SCAN": 1.64, "HSE06": 2.09}, "last_filled_and_first_empty_levels'_shifts_from_the_wurtzite_phase_eV": {"HSE06": [0.77, -1.01]}}}, "r²SCAN+rVV10_structure_of_the_wurtzite_phase": {"cell_A": [[9.788, 0.0, 0.0], [0.0, 11.303, 0.0], [0.0, 0.0, 10.418]], "fractional_positions": {"Al": "0.9968 0.0096 0.9969; 0.1601 0.2373 0.0161; 0.9966 0.1532 0.2525; 0.9951 0.9976 0.4960; 0.1570 0.2429 0.4954; 0.9979 0.1443 0.7450; 0.1654 0.9313 0.2484; 0.9988 0.4969 0.5143; 0.9962 0.6716 0.7488; 0.1622 0.9202 0.7495; 0.3380 0.1698 0.2608; 0.5092 0.4080 0.2726; 0.5098 0.2428 0.4981; 0.3312 0.4929 0.0253; 0.4973 0.7655 0.9964; 0.5089 0.9245 0.2534; 0.5092 0.7561 0.5000; 0.4982 0.9146 0.7392; 0.8351 0.2379 0.0106; 0.6656 0.1627 0.2552; 0.6725 0.9961 0.4987; 0.8346 0.2327 0.4996; 0.6705 0.1500 0.7415; 0.8256 0.9290 0.2487; 0.6734 0.5054 0.5037; 0.8345 0.7546 0.5192; 0.6666 0.6855 0.7375; 0.8353 0.9228 0.7430", "Sc": "0.1672 0.4009 0.2418; 0.9962 0.4985 0.0186; 0.1670 0.7576 0.9706; 0.1745 0.7555 0.5244; 0.3218 0.9997 0.0121; 0.4919 0.2515 0.9943; 0.3346 0.9967 0.4740; 0.3327 0.1494 0.7359; 0.4989 0.4154 0.7178; 0.3423 0.6818 0.2255; 0.3337 0.5041 0.4728; 0.3556 0.6672 0.7603; 0.6621 0.0034 0.9907; 0.8314 0.4031 0.2641; 0.8289 0.7683 0.9796; 0.6632 0.6806 0.2640", "La": "0.1817 0.4039 0.7691; 0.0046 0.6956 0.2640; 0.8275 0.3958 0.7501; 0.6426 0.5152 0.0040", "N": "0.9955 0.9976 0.1851; 0.1648 0.2193 0.1965; 0.9966 0.1582 0.4341; 0.1499 0.4066 0.4513; 0.0012 0.9877 0.6796; 0.1506 0.2192 0.6738; 0.9991 0.1708 0.9369; 0.1730 0.4040 0.0077; 0.9958 0.4983 0.2128; 0.1868 0.7877 0.1647; 0.9952 0.6647 0.4871; 0.1464 0.9162 0.4276; 0.0047 0.5152 0.6962; 0.1670 0.7539 0.7296; 0.9918 0.6635 0.9349; 0.1504 0.9373 0.9273; 0.3404 0.0067 0.2239; 0.5034 0.2505 0.2044; 0.3350 0.1820 0.4434; 0.5185 0.4073 0.4569; 0.3294 0.9768 0.6769; 0.5162 0.2326 0.6797; 0.3161 0.1680 0.9393; 0.4556 0.4139 0.9167; 0.3545 0.4912 0.2106; 0.5089 0.7755 0.1751; 0.3469 0.6868 0.4312; 0.5221 0.9116 0.4336; 0.3394 0.5156 0.6644; 0.5104 0.7623 0.6776; 0.3499 0.6534 0.9708; 0.4830 0.9165 0.9230; 0.6636 0.0076 0.1949; 0.8331 0.2257 0.1935; 0.6688 0.1589 0.4384; 0.8338 0.4071 0.4753; 0.6641 0.9910 0.6867; 0.8360 0.2024 0.6752; 0.6745 0.1753 0.9254; 0.8333 0.3984 0.9818; 0.6601 0.5004 0.2309; 0.8124 0.7772 0.1774; 0.6762 0.6718 0.4621; 0.8347 0.9141 0.4392; 0.6577 0.5264 0.6890; 0.8356 0.7603 0.7012; 0.6486 0.7012 0.9161; 0.8430 0.9410 0.9228"}}, "notes_on_the_results": {"doubts": ["In PBEsol, the layered phase distorted past our own limit of 0.40 Å rms. It ended 0.45 Å rms from that lattice's sites.", "In LDA, the layered phase distorted past our own limit of 0.40 Å rms. It ended 0.49 Å rms from that lattice's sites."]}, "run_times": ["one phase's search with PET-MAD, and its r²SCAN+rVV10 relaxations in our DFT code, 2 runs (96 atoms): 187 to 285 s each on 8 vCPUs (AMD EPYC).", "one phase's r²SCAN+rVV10 relaxations in our DFT code as a clamped film, with starts and steps from PET-MAD (96 atoms): 244 s on 8 vCPUs (Intel Xeon).", "one route's r²SCAN+rVV10 relaxations and elastic bands in our DFT code, with starts and steps from PET-MAD (96 atoms): 1,951 s on 8 vCPUs (Intel Xeon).", "r²SCAN+rVV10 single points in our DFT code, with a search for lower electronic states and Bader charges (96 atoms): 1,511 s on 8 vCPUs (Intel Xeon).", "the phases, bands and saddle relaxed again in r²SCAN, in our DFT code, with steps from PET-MAD (96 atoms): 1,158 s on 8 vCPUs (Intel Xeon).", "r²SCAN single points in our DFT code, with a search for lower electronic states (96 atoms): 212 s on 8 vCPUs (AMD EPYC).", "the phases, bands and saddle relaxed again in PBEsol, in our DFT code, with steps from PET-MAD (96 atoms): 724 s on 8 vCPUs (Intel Xeon).", "PBEsol single points in our DFT code, with a search for lower electronic states (96 atoms): 148 s on 8 vCPUs (Intel Xeon).", "the phases, bands and saddle relaxed again in LDA, in our DFT code, with steps from PET-MAD (96 atoms): 1,652 s on 8 vCPUs (Intel Xeon).", "LDA single points in our DFT code, with a search for lower electronic states (96 atoms): 40 s on 8 vCPUs (AMD EPYC).", "HSE06 single points in our DFT code, with a search for lower electronic states (96 atoms): 1,447 s on 16 vCPUs (Intel Xeon)."]}